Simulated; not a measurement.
{"formula": "SrNiO3", "space_group": "Pm-3m", "property": "lattice thermal conductivity", "of": {"temperature_K": 600}, "method": {"name": "the phonons' Boltzmann equation with three-phonon, four-phonon and isotope scattering but none by electrons or spins, and wave-like tunnelling between branches, on forces from r²SCAN+U", "program": "The DFT code, phono3py 4.13 and FourPhonon 1.3, with our own scripts for the force constants", "known_error": "In our tests near 300 K, some in PBEsol, crystals that were too anharmonic for this method or had imaginary modes came out at 0.3 to 4 times the measured value."}, "notes": ["The crystal is taken as perfectly ordered, and any mixing of its elements on one kind of site, as in a solid solution, would usually lower the conductivity, and greatly if their masses differ widely.", "The supercells' electrons are smeared by 0.2 eV, which weakens any anomaly that comes from the Fermi surface.", "Wavevectors q are in the reciprocal axes of the conventional cell.", "The remaining notes are on the crystal's structure and ground state.", "r²SCAN+U can choose the wrong magnetic order, or give one to a crystal that really has none."], "caution": "Some of these results are doubtful; see the notes after them.", "structure": {"cell": {"a": 3.833}, "sites": [["Sr", "1a", 0, 0, 0], ["Ni", "1b", 0.5, 0.5, 0.5], ["O", "3c", 0, 0.5, 0.5]], "relaxed_in": "r²SCAN+U (U = 2.4 eV on Ni)", "starting_structure": "a calculated one from the Materials Project"}, "values": {"conductivity_W_per_m_K": null}, "ground_state": {"method": "r²SCAN+U", "program": "dft", "energy_above_hull_meV_per_atom": 147, "magnetic_order": "ferrimagnetic"}, "notes_on_the_results": {"notes": ["The conductivity isn't settled, since in displacements as large as thermal motion's at 600 K the cubic forces are 37.6% of the harmonic ones, and we trust force constants of the lattice at rest only up to 30%. The fitted force constants give no imaginary phonon.", "Its phonons' widths are on average 42.6% of their frequencies, counting none as over 100%, where we trust this perturbation theory only up to 8%. Without four-phonon scattering, whose calculated rates are unsure once they are so high, the mean width would be 19.0%. The solution itself came to 0.97 W/(m K), as a mean over directions. That and the figures below may be far off, and count as no values. In our tests, crystals that were too anharmonic mostly came out at 0.4 to 0.9 times their measured conductivities, but CuI at 4 times. The force constants were fitted to the forces in 24 randomly displaced supercells, without the long-range forces of Born charges, which need a gap.", "The forces are those of the ferrimagnetic state that was calculated, at 0 K. Its spins or orbitals then have less symmetry than the crystal, so the fit averages the force constants over their domains, and misses the harmonic forces by 3.0%. Heat that the spins carry is left out, and so is their scattering of phonons. That scattering would lower the lattice's part, above all where the spins are disordered. In r²SCAN+U the crystal has no gap, or one of under 0.1 eV. Heat that electrons carry, which is most of a good metal's, is left out, and so is their scattering of phonons. In our test, InAs, InSb and black phosphorus, whose calculated gaps are under 0.1 eV, came within 13% of their measured conductivities. Cu, TiC and θ-TaN came within 15% of the lattice's part in published calculations that have that scattering, but W was 4 times as high. Al was about 2 to 3.5 times as high as published even without it. TiN, HfN, TaC and NbC, which were checked for their high values, were 4 to 9 times as high as published lattice parts.", "The heat capacity is 3.54 MJ/(m³ K). In displacements as large as classical thermal motion's, the cubic forces are 38% of the harmonic ones. The strongest bonds set that figure, which says little of a loosely held atom. Over all the modes, most of which carry little heat, the phonons' widths are on average 42.6% of their frequencies, and would be 19.0% without four-phonon scattering. Four-phonon collisions make 38% of the scattering of those that carry the heat.", "Half of the heat is carried by phonons below 110 cm⁻¹, and nine tenths below 470, in a spectrum that reaches 535 and whose widest gap runs from 354 to 455. Half is carried by free paths of over 0.59 nm, in modes that hold 3.7% of the heat capacity. Half is carried by phonons that are faster than 3.1 km/s, and half by those that live longer than 0.19 ps. These medians follow whichever modes still carry the heat, so more scattering can raise them.", "By frequency, in steps of 50 cm⁻¹ from zero, the shares of the heat are 18, 29, 7, 8, 13, 12, 2, 0, 0 and 7%, with 4% above 500. By branch, counted from the lowest at each wavevector, the first 6 carry 15, 15, 22, 2, 3 and 3%, and the other 9 together 39%.", "These are the 8 modes with the largest shares of the heat on this mesh of 2,197 wavevectors, each with its number of equivalent wavevectors, its frequency, speed and lifetime, and their joint share: branch 3 at q = (1/13, 1/13, 0), ×12, 59 cm⁻¹, 5.8 km/s, 1.5 ps, 5.3%; branch 3 at q = (1/13, 0, 0), ×6, 43 cm⁻¹, 6.2 km/s, 2.1 ps, 5.2%; branch 3 at q = (2/13, 1/13, 0), ×24, 88 cm⁻¹, 4.6 km/s, 0.79 ps, 2.9%; branch 1 at q = (1/13, 0, 0), ×6, 22 cm⁻¹, 3.3 km/s, 3.3 ps, 2.3%; branch 2 at q = (1/13, 0, 0), ×6, 22 cm⁻¹, 3.3 km/s, 3.3 ps, 2.3%; branch 1 at q = (1/13, 1/13, 0), ×12, 31 cm⁻¹, 3.2 km/s, 1.9 ps, 2.2%; branch 3 at q = (1/13, 1/13, 1/13), ×8, 70 cm⁻¹, 5.3 km/s, 1.1 ps, 2.1%; branch 2 at q = (1/13, 1/13, 0), ×12, 34 cm⁻¹, 3.4 km/s, 1.6 ps, 2.0%. The modes nearest Γ also stand for the longer waves that the mesh misses, so their shares, and those of the lowest frequencies, depend on the mesh. The four-phonon rates are sampled at random, so the lifetime and share of a mode that is scattered mostly that way can be far off.", "It would be 62% higher without four-phonon scattering, the same with one isotope of each element, and 1% lower by relaxation times, which treat every collision as resisting the flow. Tunnelling between modes gives 39% of it, or 0.38 W/(m K), which is left out of the shares of the heat above. Our own correction for the longest sound waves, which phono3py's mesh samples poorly, gives 5% of the conductivity. In grains of 100 nm, whose walls scatter every phonon, it is 0.95 W/(m K), or 98% as much. That includes 0.38 W/(m K) of tunnelling, which was calculated again with the walls' scattering added to the modes' widths. Of the heat in those grains, tunnelling aside, half is carried below 119 cm⁻¹ and nine tenths below 473, and the lowest three branches carry 51%. Tunnelling isn't calculated again for the mean values without four-phonon scattering and with one isotope of each element, but is held at 0.38 W/(m K).", "By the fitted force constants, the lowest optical mode at Γ is 164 cm⁻¹, with 53% of its kinetic energy on Sr, 36% on Ni and 11% on O; and the lowest mode of the waves that double the cell, at R, is 52 cm⁻¹, with 100% of its kinetic energy on O. A mode can be low because its atoms are heavy, so these shares needn't show which atom is held most loosely.", "At 600 K its phonons are strongly damped. Heat then also shifts their frequencies, which is left out, and can change the value by a third or more.", "A separate calculation of its harmonic spectrum, by frozen waves, found no imaginary mode at its own wavevectors.", "The remaining notes are on the crystal's structure and ground state.", "The crystal's relaxation began in space group Pnma with 20 atoms in the primitive cell, and ended within 0.03 Å of the higher symmetry of space group Pm-3m.", "The crystal lies 147 meV per atom above another structure of this formula, one from our own calculations in space group Pnma.", "The crystal comes out as a metal with its U, which suits insulators: a U favours moments, and an order of charges or orbitals that would open a gap can be missed."]}, "run_times": {"this_property": ["Drawing of randomly displaced supercells: 2 s on 4 vCPUs (AMD EPYC).", "r²SCAN+U single point, 28 runs (spin-polarised): from 53 s (60 atoms, 36 k-points) to 6.3 min (100 atoms, 48 k-points) on 16 vCPUs, summing to 73 min.", "phono3py and FourPhonon, phonon Boltzmann transport with three-phonon scattering and randomly sampled four-phonon processes, after a fit of force constants to given forces (5 atoms, 2,197 three-phonon q-points): 75 s on 16 vCPUs (AMD EPYC).", "Together these used 20 vCPU-hours."]}}